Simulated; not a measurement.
{"formula": "La4AuO7", "space_group": "C2/m", "property": "phonon spectrum", "method": {"name": "harmonic phonons by finite displacements in r²SCAN", "program": "Our DFT code for the forces and phonopy 4.13 for the interpolation, with our own scripts for the force constants and sums", "known_error": "In our tests of r²SCAN, 11 of 136 crystals with a measured structure had an imaginary mode, and in 7 crystals whose lowest mode was at 20i to 73i cm⁻¹, VASP's lay within 9 cm⁻¹ of it."}, "notes": ["The force constants are from frozen waves at 6 distinct wavevectors, on a superlattice that is at least 8 Å across.", "The electrons are smeared by 0.15 eV, which weakens any anomaly that comes from the Fermi surface.", "The zone's boundary is listed only where a wave doubles the cell.", "In a metal an imaginary mode can depend on the functional: in our test on a compound without moments, one of about 70i cm⁻¹ in r²SCAN was a real 75 in PBEsol.", "The k-points can move a metal's low modes far: in our tests a denser mesh raised one by half in one metal, and made a large imaginary one real in another.", "The dispersion's lines are in the reciprocal axes of the conventional cell, and run from Γ up to the wave that doubles the primitive cell. A point with * is interpolated, which is least sure for the lowest branches, and can make a real mode imaginary. On a superlattice under 10 Å across, a low mode with * can be off by half or more, as one was in our test of HfVGe.", "A negative frequency is an imaginary one.", "Wavevectors q are in the reciprocal axes of the conventional cell.", "The values leave out spin–orbit coupling."], "caution": "Some of these results are doubtful; see the notes after them.", "structure": {"cell": {"a": 13.228, "b": 4.251, "c": 9.275, "beta": 133.02}, "sites": [["La", "4i", 0.2493, 0, 0.8391], ["La", "4i", 0.4149, 0, 0.6107], ["Au", "2a", 0, 0, 0], ["O", "2b", 0, 0.5, 0], ["O", "4i", 0.0899, 0, 0.8854], ["O", "4i", 0.1994, 0, 0.5481], ["O", "4i", 0.3642, 0, 0.3037]], "relaxed_in": "r²SCAN", "starting_structure": "a calculated one from the Alexandria database"}, "values": {"has_imaginary_modes": true, "most_imaginary_frequency_cm-1": -273, "most_imaginary_at": "q = (1/2, 1/2, 1/2)", "highest_frequency_cm-1": 593, "optical_frequencies_at_gamma_cm-1": [73, 74, 84, 85, 102, 111, 112, 128, 154, 165, 174, 177, 184, 200, 218, 219, 232, 255, 294, 301, 307, 317, 322, 353, 367, 387, 405, 425, 444, 490, 537, 544, 564], "frequencies_at_zone_boundary_cm-1": {"q = (1/2, 1/2, 1/2)": [-273, -96, 50, 77, 83, 90, 94, 101, 114, 118, 122, 142, 150, 170, 171, 192, 193, 203, 216, 235, 241, 255, 275, 290, 303, 316, 324, 326, 359, 376, 423, 440, 487, 493, 530, 560], "q = (1/2, 1/2, 0)": [-272, -80, 59, 81, 87, 91, 103, 105, 109, 120, 128, 138, 151, 152, 162, 181, 196, 199, 211, 227, 251, 269, 278, 283, 299, 320, 333, 336, 352, 379, 423, 431, 487, 490, 540, 553], "q = (0, 0, 1/2)": [44, 49, 55, 63, 74, 92, 94, 94, 105, 110, 139, 152, 164, 165, 177, 180, 186, 203, 223, 261, 268, 288, 305, 308, 343, 346, 364, 376, 389, 408, 438, 492, 523, 539, 548, 564], "q = (1, 0, 0)": [54, 65, 69, 76, 80, 80, 98, 104, 109, 118, 119, 146, 159, 166, 174, 175, 186, 196, 234, 236, 274, 297, 316, 326, 343, 356, 361, 363, 389, 401, 425, 469, 481, 564, 575, 577], "q = (1, 0, 1/2)": [59, 60, 63, 69, 71, 74, 109, 109, 112, 112, 118, 136, 139, 163, 164, 181, 218, 229, 238, 246, 272, 282, 305, 330, 339, 351, 352, 353, 390, 409, 418, 481, 488, 564, 582, 585]}, "dispersion_cm-1": {"(ζ, 0, 0)": {"ζ = 0": [0, 0, 0, 73, 74, 84, 85, 102, 111, 112, 128, 154, 165, 174, 177, 184, 200, 218, 219, 232, 255, 294, 301, 307, 317, 322, 353, 367, 387, 405, 425, 444, 490, 537, 544, 564], "ζ = 1/3*": [-17, 23, 53, 68, 72, 82, 83, 103, 106, 116, 126, 151, 160, 165, 180, 188, 191, 219, 222, 259, 280, 287, 299, 310, 316, 344, 363, 365, 388, 395, 425, 453, 487, 553, 564, 564], "ζ = 1/2*": [11, 34, 62, 70, 72, 82, 93, 103, 104, 118, 125, 143, 159, 165, 175, 185, 193, 212, 227, 259, 283, 287, 302, 315, 332, 352, 362, 371, 388, 397, 424, 463, 482, 561, 564, 576], "ζ = 1": [54, 65, 69, 76, 80, 80, 98, 104, 109, 118, 119, 146, 159, 166, 174, 175, 186, 196, 234, 236, 274, 297, 316, 326, 343, 356, 361, 363, 389, 401, 425, 469, 481, 564, 575, 577]}, "(0, ζ, 0)": {"ζ = 0": [0, 0, 0, 73, 74, 84, 85, 102, 111, 112, 128, 154, 165, 174, 177, 184, 200, 218, 219, 232, 255, 294, 301, 307, 317, 322, 353, 367, 387, 405, 425, 444, 490, 537, 544, 564], "ζ = 1/2*": [-271, -81, 47, 64, 79, 93, 102, 105, 112, 114, 123, 127, 150, 159, 171, 179, 192, 193, 218, 226, 236, 262, 266, 276, 306, 314, 329, 338, 350, 378, 420, 426, 480, 496, 529, 557], "ζ = 1": [54, 65, 69, 76, 80, 80, 98, 104, 109, 118, 119, 146, 159, 166, 174, 175, 186, 196, 234, 236, 274, 297, 316, 326, 343, 356, 361, 363, 389, 401, 425, 469, 481, 564, 575, 577]}, "(0, 0, ζ)": {"ζ = 0": [0, 0, 0, 73, 74, 84, 85, 102, 111, 112, 128, 154, 165, 174, 177, 184, 200, 218, 219, 232, 255, 294, 301, 307, 317, 322, 353, 367, 387, 405, 425, 444, 490, 537, 544, 564], "ζ = 1/4*": [24, 28, 52, 65, 77, 86, 89, 95, 106, 113, 134, 154, 164, 168, 175, 182, 188, 219, 221, 252, 271, 290, 304, 306, 318, 343, 364, 365, 388, 401, 441, 458, 505, 535, 553, 564], "ζ = 1/2": [44, 49, 55, 63, 74, 92, 94, 94, 105, 110, 139, 152, 164, 165, 177, 180, 186, 203, 223, 261, 268, 288, 305, 308, 343, 346, 364, 376, 389, 408, 438, 492, 523, 539, 548, 564]}}, "density_of_states": {"bin_width_cm-1": 40, "percent_of_modes": [1, 9, 13, 9, 11, 8, 6, 8, 9, 5, 5, 3, 3, 4, 2], "percent_imaginary": 3.0}, "mean_frequency_cm-1": null, "zero_point_energy_meV_per_atom": null, "vibrational_entropy_J_per_K_mol_atoms": null, "isochoric_heat_capacity_J_per_K_mol_atoms": null}, "ground_state": {"method": "r²SCAN", "program": "our DFT code", "energy_above_hull_meV_per_atom": 56, "magnetic_order": "none"}, "notes_on_the_results": {"notes": ["The imaginary modes weren't calculated again with more k-points, although too few can make one where the bands are steep.", "There are imaginary modes at 2 of the 6 wavevectors that were calculated. The lowest calculated mode is 273i cm⁻¹ at q = (1/2, 1/2, 1/2). It has 98% of its kinetic energy on O, and moves the atoms mostly along b. O moves furthest. So the crystal, as calculated, would distort at 0 K.", "The sums over the modes don't count as values, since they need every mode to be real. With every imaginary mode, which is 3.0% of all, taken as a real one of the same size, the sums over the zone give a mean frequency of 248 cm⁻¹, a zero-point energy of 46.1 meV per atom, and at 298 K an entropy of 27.8 and a heat capacity of 21.6 J/(K·mol of atoms).", "It's calculated as a metal, without LO–TO splitting, so if the real crystal has a gap, the top of each band of modes may be too low."]}, "run_times": {"this_property": ["Our DFT code, r²SCAN single point, 107 runs: from 17 s (12 atoms, 360 k-points) to 87 s (24 atoms, 180 k-points) on 16 vCPUs, summing to 88 min.", "phonopy, phonon spectrum and thermal properties from given force constants (12 atoms): 2 s on 4 vCPUs (AMD EPYC).", "phonopy, phonon density of states from given force constants (12 atoms): 2 s on 4 vCPUs (AMD EPYC).", "phonopy, phonon dispersion from given force constants (12 atoms): 2 s on 4 vCPUs (AMD EPYC).", "Together these used 23 vCPU-hours."]}}